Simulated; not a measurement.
{"formula": "KBS2", "space_group": "R-3c", "property": "Seebeck coefficient against doping and temperature", "of": {"carriers": "holes"}, "method": {"name": "Boltzmann equation at a constant relaxation time, on HSE06's bands with spin–orbit coupling, as our own script fitted them to its levels and r²SCAN's", "program": "The DFT code and BoltzTraP2 26.3.1", "known_error": "In our only tests with gaps over 1 eV in r²SCAN, on three oxides and TiCoSb, whose gaps reach 2.2 eV, it fell short of all 14 measured coefficients, typically by a third."}, "notes": ["BoltzTraP2 interpolated the bands from 87 k-points that symmetry leaves distinct, and misses further points near the edges by about 2 meV.", "Each mass is that of one parabolic band with as many holes and the same conductivity or Seebeck coefficient.", "The values without an axis are for grains of all orientations side by side.", "While one sign of carrier conducts, the coefficient depends on how the relaxation time changes with energy, and not on its length. The second set of values has scattering in proportion to the density of states, which in doped crystals missed measurements by more, nearly always falling short, and sometimes had the wrong sign.", "The highest power factor is sought among the dopings of 10¹⁷ to 10²¹ per cm³ that give the coefficient the carriers' own sign, and leave the Fermi level within 0.5 eV of the gap.", "Doping only moves the Fermi level in the static crystal's bands, which is crude at 10²¹ per cm³. Phonon drag and polarons are left out, and whether the crystal can be so doped or so heated isn't calculated.", "The remaining notes are on the crystal's structure and ground state.", "The gap in r²SCAN is typically 20 to 30% too narrow, by our tests."], "structure": {"cell": {"a": 15.622, "c": 8.484}, "sites": [["K", "18e", 0.4509, 0, 0.25], ["B", "18e", 0.1152, 0, 0.25], ["S", "18e", 0.2285, 0, 0.25], ["S", "18e", 0.8806, 0, 0.25]], "relaxed_in": "r²SCAN", "starting_structure": "a measured one from the Crystallography Open Database"}, "values": {"net_doping_per_cm3": [1e+18, 1e+19, 1e+20, 1e+21], "seebeck_coefficient_microvolt_per_K": {"300 K": [541, 344, 163, 39], "600 K": [637, 439, 246, 83], "900 K": [692, 494, 298, 117]}, "seebeck_coefficient_with_scattering_by_density_of_states_microvolt_per_K": {"300 K": [480, 285, 110, -30], "600 K": [571, 373, 181, 13], "900 K": [629, 431, 235, 55]}, "seebeck_coefficient_by_axis_microvolt_per_K": {"a": {"300 K": [541, 345, 163, 37], "600 K": [636, 439, 246, 81], "900 K": [691, 493, 296, 115]}, "c": {"300 K": [536, 340, 158, 63], "600 K": [642, 445, 254, 100], "900 K": [706, 508, 313, 137]}}, "conductivity_over_relaxation_time_1e18_per_ohm_m_s": {"300 K": [0.023, 0.23, 2.1, 13], "600 K": [0.017, 0.17, 1.6, 10], "900 K": [0.012, 0.11, 1.1, 7.8]}, "conductivity_over_relaxation_time_by_axis_1e18_per_ohm_m_s": {"a": {"300 K": [0.031, 0.31, 2.9, 18], "600 K": [0.023, 0.23, 2.2, 14], "900 K": [0.016, 0.16, 1.5, 11]}, "c": {"300 K": [0.006, 0.059, 0.55, 3.5], "600 K": [0.0044, 0.044, 0.42, 2.8], "900 K": [0.0032, 0.031, 0.3, 2.3]}}, "fermi_level_below_the_valence_band_top_eV": {"300 K": [-0.1, -0.04, 0.04, 0.18], "600 K": [-0.26, -0.14, -0.02, 0.15], "900 K": [-0.46, -0.28, -0.1, 0.11]}, "conductivity_mass_in_electron_masses": {"300 K": [1.2, 1.3, 1.3, 2.2], "600 K": [1.7, 1.7, 1.8, 2.8], "900 K": [2.4, 2.5, 2.6, 3.6]}, "seebeck_mass_in_electron_masses": {"300 K": [1.4, 1.4, 1.5, 1.3], "600 K": [1.5, 1.5, 1.5, 1.4], "900 K": [1.6, 1.6, 1.6, 1.5]}, "highest_power_factor_over_relaxation_time_1e10_W_per_m_K2_s": {"300 K": 5.8, "600 K": 11, "900 K": 13}, "doping_at_that_power_factor_per_cm3": {"300 K": 1e+20, "600 K": 3e+20, "900 K": 4e+20}, "seebeck_coefficient_at_that_power_factor_microvolt_per_K": {"300 K": 139, "600 K": 172, "900 K": 186}, "gap_of_these_bands_eV": 3.76}, "ground_state": {"method": "r²SCAN", "program": "dft", "energy_above_hull_meV_per_atom": 0, "magnetic_order": "none"}, "notes_on_the_results": {"notes": ["The bands are r²SCAN's, corrected by a fit to HSE06's own levels at 34 k-points. Near the edges the fit misses a point that is left out of it by about 4 meV, on average.", "The bands have a gap of 3.76 eV, against a gap of 3.06 eV in r²SCAN with spin–orbit coupling.", "Within 0.3 eV of their top, the valence bands have maxima at Γ (one valley) and at Γ (one valley, 0.17 eV lower)."]}, "run_times": {"this_property": ["r²SCAN+SOC single point with band energies, 5 runs (24 atoms, 3×3×3 k-mesh): from 15 s (bands at 4 k-points) to 95 s (bands at 76 k-points) on 16 vCPUs (AMD EPYC), summing to 2.8 min.", "Gaussian-process model of a hybrid's correction to the bands, 3 runs: 1 to 2 s each on 4 vCPUs (AMD EPYC), summing to 5 s.", "HSE06+SOC single point with band energies, 2 runs (24 atoms, 2×2×2 k-mesh, light settings): 2.3 min (bands at 12 k-points) and 4.0 min (bands at 18 k-points) on 32 vCPUs.", "BoltzTraP2, band interpolation and Boltzmann transport (24 atoms, 17 bands, 87 irreducible k-points): 4 s on 4 vCPUs (AMD EPYC).", "BoltzTraP2, band interpolation and search for valleys (24 atoms, 17 bands, 87 irreducible k-points): 2 s on 4 vCPUs (AMD EPYC).", "Together these used 4.1 vCPU-hours."]}}